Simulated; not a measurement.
{"formula": "BaLa2In2Se7", "space_group": "Pbam", "property": "relaxed structure and formation energy", "method": {"name": "r²SCAN+rVV10", "program": "dft", "known_error": "On compounds with a large volume per atom in our tests, it missed measured formation enthalpies by 0.06 eV per atom and volumes by 1.7% on average. Its competing phases and elements may have used any of our builds. Put on one zero, their energies agreed within 0.13 meV per atom in nine of ten, but about one magnetic run in fifty ended in another state."}, "notes": ["A learned potential took the relaxation's first steps, and DFT finished it. No distortion of lower symmetry was looked for, except any that an order of spins or orbitals brings, so the crystal may be unstable against one.", "The hull is built from a list of measured and predicted phases of these elements, in the same method. Most of those were relaxed by a learned potential and then loosely by DFT, which in a few left the potential's cell as it was.", "A label such as Se1 counts that element's sites, in the structure's order.", "The formation energy is relative to bcc Ba, double hcp La, fcc In and trigonal Se.", "Our list of phases has no other structure of this formula, so none was compared.", "The gap in r²SCAN+rVV10 is typically 20 to 30% too narrow, by our tests."], "values": {"formation_energy_eV_per_atom": -1.724, "energy_above_hull_meV_per_atom": 0, "cohesive_energy_eV_per_atom": 4.63, "band_gap_eV": 1.17, "gap_is_direct": true, "least_direct_gap_eV": 1.17, "density_g_per_cm3": 6.01, "volume_Å3_per_atom": 27.56, "magnetic_order": "none", "dimensions_of_bonding": 3, "is_polar": false, "nearest_neighbours_Å": {"In–Se": 2.58, "La–Se": 3.01, "Ba–Se": 3.42}, "neighbours": {"Ba": "10 Se (8 at 3.42 and 2 at 4.05 Å)", "La": "8 Se at 3.01 to 3.44 Å", "In": "5 Se (4 at 2.58 to 2.68 and 1 at 3.02 Å)", "Se1": "2 In at 3.02 Å and 4 La at 3.15 Å", "Se2": "2 In at 2.60 Å (108° apart), 2 La at 3.29 and 3.44 Å and 1 Ba at 4.05 Å", "Se3 and Se4": "1 In at 2.58 to 2.68 Å, 2 La at 3.01 to 3.12 Å and 2 Ba at 3.42 Å"}, "lowest_mixture_of_other_formulas": [{"formula": "BaIn2Se4", "space_group": "Fddd", "share_of_atoms": 0.583, "formation_energy_eV_per_atom": -1.252, "structure_is_from": "the Materials Project"}, {"formula": "La2Se3", "space_group": "Pnma", "share_of_atoms": 0.417, "formation_energy_eV_per_atom": -2.356, "structure_is_by_analogy": true}], "energy_above_that_mixture_meV_per_atom": -12}, "structure": {"cell": {"a": 12.138, "b": 12.955, "c": 4.207}, "sites": [["Ba", "2a", 0, 0, 0], ["La", "4g", 0.1184, 0.3566, 0], ["In", "4h", 0.2132, 0.6207, 0.5], ["Se", "2d", 0, 0.5, 0.5], ["Se", "4g", 0.1409, 0.717, 0], ["Se", "4h", 0.08, 0.1939, 0.5], ["Se", "4h", 0.2109, 0.9344, 0.5]], "relaxed_in": "r²SCAN+rVV10", "before_relaxation": {"source": "a calculated one from the Open Quantum Materials Database", "space_group": "Pbam", "cell": {"a": 12.231, "b": 13.044, "c": 4.237}, "sites": [["Ba", "2a", 0, 0, 0], ["La", "4g", 0.117, 0.3579, 0], ["In", "4h", 0.215, 0.6214, 0.5], ["Se", "2d", 0, 0.5, 0.5], ["Se", "4g", 0.1415, 0.7184, 0], ["Se", "4h", 0.0779, 0.1959, 0.5], ["Se", "4h", 0.2113, 0.9338, 0.5]]}}, "notes_on_the_results": {"notes": ["Through its 10 Se, Ba shares faces with 2 Ba and 4 La, edges with 4 In, and corners with 8 La and 4 In. Through its 8 Se, La shares faces with 2 Ba and 2 La, edges with 1 La and 6 In, and corners with 4 Ba and 4 La. Through its 5 Se, In shares edges with 2 Ba and 6 La, and corners with 2 Ba and 3 In (In–Se–In 108 to 180°).", "The relaxed crystal is itself among the listed phases, one from OQMD.", "No moments survive from a start with parallel spins.", "The band gap is direct, at Γ."]}, "run_times": {"relaxation_and_ground_state": ["The learned potential PET-MAD, first guess at the structure, which DFT may not use (24 atoms): 11 s on 4 vCPUs (AMD EPYC).", "r²SCAN+rVV10 single point, 2 runs (24 atoms): 12 s (81 k-points) and 33 s (20 k-points, spin-polarised) on 16 vCPUs.", "r²SCAN+rVV10 relaxation (24 atoms, 20 k-points, 6 steps): 14 s on 16 vCPUs (AMD EPYC).", "r²SCAN+rVV10 single point with band energies, 2 runs (24 atoms, 20 k-points): 9 s (bands at 4 k-points) and 17 s (bands at 54 k-points) on 16 vCPUs (AMD EPYC).", "Together these used 23 vCPU-minutes."]}}